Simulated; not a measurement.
{"property": "hyperfine couplings of a paramagnetic defect, as ESR and ENDOR would see them", "host": "zinc-blende GaP", "formula": "GaP", "defect": "Rh on a site of Ga", "symbol": "Rh_Ga", "charge": -2, "spin_S": "1", "method": "HSE06 in the plane-wave PAW program VASP 6.6.1 (a patched build), in a supercell at a fixed spin. The starting structure and the spin came from an earlier search over sites, shapes and spins, in r²SCAN and HSE06 in our DFT code.", "no_result": "Its calculation didn't finish. So it has no couplings here, which says nothing of the real defect's.", "run_times": ["an HSE06 relaxation and hyperfine couplings in VASP, with no result as it passed its time limit: 60,004 s on 32 vCPUs (AMD EPYC).", "a rough start in PBEsol or PBEsol+U and an HSE06 relaxation of the other state, in VASP (216 atoms): 17,303 s on 32 vCPUs (AMD EPYC)."]}